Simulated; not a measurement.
{"step": "SiH3SiH2* → SiH3* + SiH2*", "face": "TiSi(210)", "about": "Part of a network of reactions for the thermal atomic layer deposition of TiSi on itself. The slab was cut from the crystal at rev-vdW-DF2's lattice (a = 6.520, b = 3.632, c = 4.994 Å), and is 8.2 Å thick, with its lowest 56% of atoms held and Si outermost. In rev-vdW-DF2 it had the lowest surface energy of 38 endings of 9 low-index faces that aren't polar, each in its smallest cell, at chemical potentials midway between those of the film's equilibria with its two neighbouring solids. In rev-vdW-DF2's tests of this slab with Cl, CO and an adatom, a finer k-mesh than the energies' moved an energy of adsorption by up to 0.005 eV (0.3%), a wider cell (where the site was the same) by 0.006 eV (0.4%), and more held layers by 0.03 eV (1.6%), where the percentages are of those energies' mean size.", "method": "Plane-wave PAW DFT in our DFT code. rev-vdW-DF2 made the structures and vibrations, from starts that learned potentials proposed, and r²SCAN+rVV10, optB88-vdW and RPBE are single points on those structures. optB88-vdW is close kin to rev-vdW-DF2, so their agreement shows little, and RPBE has no dispersion, so it binds large fragments too weakly. A star marks what is adsorbed. Each fragment is alone in its cell on a clean face, where a film that grows is crowded and rough. Energies are electronic, with no zero-point energy unless they say so. The slab is Ti32Si32, with its lowest 36 atoms held, in a cell of 0.97 nm² by 25 Å, with a dipole correction. Its k-mesh is 2×2 shifted for structures and 3×3 shifted for energies, which are extrapolated from a Gaussian smearing of 0.2 eV. Each energy had a search for lower electronic states. rev-vdW-DF2's also tested for a magnet, and the other methods have spin only where it found one. Wavenumbers are with the slab held still, so by the reduced mass the stretch of a bond to one of its atoms is too low, by up to about half where that atom is much the lighter. Reactants and products are each at their lowest found, and apart, from runs that aren't among those timed here. Atoms count as bonded within 1.22 times the sum of their covalent radii plus 0.1 Å, and hollows of different stacking aren't told apart.", "search": "The learned potential PET-MAD began 18 scans and 40 guesses with the bonds half made, and refined the lowest, which it also tried at 24 other places. Another learned potential climbed from 32 copies of the lowest tops. DFT tried 4 of the lowest paths, and a lower one may exist. Moves between sites and conformers are taken to be faster than the step. One calculator jumped between all these structures, which is the likely cause of any warning on its trajectory's energy.", "known_errors": ["Against 15 barriers of small molecules on Ru, Rh, Ir and NiAl, derived from measurements (three are those of functionals that match molecular beams, one of them RPBE), the mean absolute error was 0.41 eV (46% of the mean size) in rev-vdW-DF2, 0.50 (55%) in r²SCAN+rVV10, 0.35 (39%) in optB88-vdW and 0.16 (18%) in RPBE. On average rev-vdW-DF2 put the 7 from the gas 0.56 eV (77%) too low, the 5 splittings on the surface 0.29 eV (31%) too low and the 3 recombinations 0.28 eV (22%) too high. In rev-vdW-DF2, 29 differences between them of over 0.2 eV (0.87 on average) were 58% off, and 86% had the right sign. So rev-vdW-DF2 missed our pass mark (0.2 eV and 25%, with differences under 50% off and 85% right in sign). RPBE met it. Trends between faces are barely tested. No measured case had a halogen, a precursor or a large ligand, or was on Mo or a silicide.", "A random 162 steps were searched again on PET-MAD alone, about three times as hard and from another seed. In rev-vdW-DF2 its top was over 0.1 eV lower (about 14% of a typical barrier) in 24, and that much higher in 11. Only 10 of the lower ones were converged saddles that lead to the products, and those were at most 0.5 eV lower.", "As a test of the program alone, VASP made r²SCAN+rVV10 single points on the same structures for 1099 steps of smaller fragments without spin. Its barriers differed from our DFT code's by a mean 0.004 eV (0.6% of their mean size), and by at most 0.03."], "outcome": "The top is a saddle that was converged on DFT's forces, with a negative curvature along its mode. DFT relaxations from its two sides gave the structures before and after it. Those could stop at 0.05 eV/Å, so either may be a shelf and no true minimum.", "top_above_the_reactants_eV": {"rev-vdW-DF2": 0.9, "r²SCAN+rVV10": 1.0, "optB88-vdW": 0.84, "RPBE": 0.88, "range": "0.16 eV, 18% of their mean size (0.16 eV without RPBE)"}, "reaction_energy_eV": {"rev-vdW-DF2": 0.28, "r²SCAN+rVV10": 0.32, "optB88-vdW": 0.29, "RPBE": 0.33, "range": "0.05 eV, 16% of their mean size (0.04 eV without RPBE)", "signs": "agree"}, "rates": {"about": "By transition-state theory, at kT/h over the highest in free energy of the top and the two sides, with no tunnelling, diffusion or count of equivalent paths. Where two fragments meet, a constant is per site, and is to be multiplied by both coverages. The adsorbate's atoms vibrate harmonically on a rigid slab, with imaginary modes and those under 50 cm⁻¹ raised to that, which understates the entropy of what is loosely bound.", "°C": [200, 300, 400], "forward": {"rev-vdW-DF2_zero_point_change_to_the_top_eV": -0.03, "rev-vdW-DF2_prefactor_over_the_top_at_300_°C_per_s": "8.4e+12", "log10_rate_constant_per_s": {"rev-vdW-DF2": [3.7, 5.3, 6.5], "r²SCAN+rVV10": [2.6, 4.4, 5.7], "optB88-vdW": [4.2, 5.8, 6.9], "RPBE": [3.8, 5.4, 6.6], "range": [1.6, 1.4, 1.2], "range_without_RPBE": [1.6, 1.4, 1.2]}}, "backward": {"rev-vdW-DF2_zero_point_change_to_the_top_eV": 0.0, "rev-vdW-DF2_prefactor_over_the_top_at_300_°C_per_s": "6.8e+12", "log10_rate_constant_per_s": {"rev-vdW-DF2": [6.3, 7.5, 8.3], "r²SCAN+rVV10": [5.6, 6.9, 7.8], "optB88-vdW": [7.0, 8.0, 8.7], "RPBE": [7.0, 8.0, 8.7], "range": [1.4, 1.1, 0.9], "range_without_RPBE": [1.4, 1.1, 0.9]}}}, "in_rev-vdW-DF2": {"apart": {"SiH3SiH2*": "Si to 1 Si and 2 Ti (×2); H to 1 Ti (×2)", "SiH2*": "Si to 1 Si and 2 Ti; H to 1 Ti", "SiH3*": "Si to 1 Si and 2 Ti; H to 1 Ti (×2)"}, "along_the_path": {"before": {"eV_against_the_top_on_the_structures_mesh": -0.65, "parting_Si1–Si4_Å": 2.52, "bonded": "Si to 1 Si and 2 Ti (×2); H to 1 Ti (×2)"}, "top": {"eV_against_the_top_on_the_structures_mesh": 0.0, "parting_Si1–Si4_Å": 3.34, "bonded": "Si to 1 Si and 2 Ti; H to 1 Ti (×2); Si to 1 Si and 1 Ti"}, "after": {"eV_against_the_top_on_the_structures_mesh": -0.66, "parting_Si1–Si4_Å": 4.78, "bonded": "Si to 1 Si and 2 Ti (×2); H to 1 Ti (×3)"}}, "at_the_top": {"bonds_to_the_slab_Å": {"Si1–Si(s)": [2.38], "Si1–Ti(s)": [2.53, 2.65], "H3–Ti(s)": [1.98], "Si4–Si(s)": [2.42], "Si4–Ti(s)": [2.61], "H6–Ti(s)": [1.97]}, "own_bonds_Å": {"Si1–H2": 1.5, "Si1–H3": 1.6, "Si4–H5": 1.5, "Si4–H6": 1.57, "Si4–H7": 1.5}, "bader_charge_e": -0.53, "bader_charges_e": {"Si1": 0.91, "H2": -0.61, "H3": -0.66, "Si4": 1.76, "H5": -0.65, "H6": -0.65, "H7": -0.63}, "work_function_eV": {"clean": 4.59, "with_it": 4.44}, "d_band_centre_of_the_bonded_atoms_when_clean_eV": 1.03, "largest_move_of_a_slab_atom_Å": 0.22, "wavenumbers_cm-1": "129i 128 177 201 271 282 311 444 460 497 588 594 686 936 1150 1185 1607 1674 2060 2098 2116", "structure_Å": "Si1 0.00 0.00 1.42; H2 0.35 0.43 2.82; H3 -1.59 0.03 1.58; Si4 1.07 -3.13 1.88; H5 0.08 -2.32 2.67; H6 0.31 -4.45 1.50; H7 2.10 -3.58 2.88; Ti(s) 0.87 -0.85 -0.79; Ti(s) -1.95 0.41 -0.32; Si(s) 0.19 1.88 -0.02; Ti(s) 0.32 -4.08 -0.43; Si(s) 2.49 -2.74 -0.04"}}, "run_times": ["a search for a fragment's poses with the learned potential PET-MAD (71 atoms): 190 s on 16 vCPUs (Intel Xeon).", "a search for a step's saddles with the learned potential PET-MAD (71 atoms): 331 s on 16 vCPUs (AMD EPYC).", "rev-vdW-DF2 search for a saddle and its ends in our DFT code, with the learned potential PET-MAD choosing the steps, 2 runs (71 atoms): 531 to 708 s each on 16 vCPUs (Intel Xeon).", "rev-vdW-DF2 relaxation of a slab in our DFT code (64 atoms): 52 s on 16 vCPUs (Intel Xeon).", "rev-vdW-DF2 single point on a slab in our DFT code, with a search for lower electronic states, 3 runs (64 to 71 atoms): 60 to 227 s each on 16 vCPUs (AMD EPYC, Intel Xeon).", "r²SCAN+rVV10 single point on a slab in our DFT code, with a search for lower electronic states, 2 runs (64 to 71 atoms): 299 to 346 s each on 16 vCPUs (Intel Xeon).", "optB88-vdW single point on a slab in our DFT code, with a search for lower electronic states, 2 runs (64 to 71 atoms): 33 to 72 s each on 16 vCPUs (AMD EPYC, Intel Xeon).", "RPBE single point on a slab in our DFT code, with a search for lower electronic states, 2 runs (64 to 71 atoms): 25 to 32 s each on 16 vCPUs (AMD EPYC, Intel Xeon).", "searches for saddles and their ends with a learned potential, and not DFT (71 atoms): 20 s on one shared H100.", "rev-vdW-DF2 force constants of an adsorbate by finite differences in our DFT code, 2 runs (71 atoms): 191 to 518 s each on 16 vCPUs (AMD EPYC, Intel Xeon)."]}